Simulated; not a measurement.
{"material": "amorphous SiO₂/largely crystalline HfO₂ with an oxide layer of W, at 10.9×10¹⁴ cations/cm²", "family": "thinner and thicker dipole layers between amorphous silica and largely crystalline hafnia", "design": {"dopant": "W", "codopant": null, "share": 50, "cations": 12}, "added_cations_1e14_per_cm2": {"W": 10.88}, "method": "Learned potentials made this structure. NEP89 quenched the two films, and PET-MAD relaxed them, and then, with every mass set to 25 u, melted the middle of the stack at 5000 K, held it at 3200 K for 4.5 ps, cooled it to 1400 K in 9 ps and then to 100 K, and relaxed it. r²SCAN at 500 eV (PAW, Γ point, dipole correction) then relaxed it for up to 12 steps, towards 0.12 eV/Å. Atoms tagged 0 stayed where the potentials put them, and those tagged 2 moved as one body. The undoped stacks' and crystalline oxides' values were calculated beforehand in the DFT code, with the same PAW files. A threshold shift is the vacuum step of a blank, which is the same stack with a layer of HfO₂, less this stack's. Each film's order is measured by the strongest Bragg peak of its outermost 12 cations, which is 1 in a perfect crystal. With only that many atoms, even a glass has a sizeable peak by chance. They are mostly atoms that are held during the melt, so either film can be less ordered nearer the layer. A cell counts only if a chain of bonds to oxygen joins the silica to the hafnia. By our own rule, a bond is within 1.25 times the sum of two covalent radii, or 3.1 Å for Ag, Cd, Hg, Tl, Pb, Bi and Po. This test wasn't applied to the blank's cells, or to those of the check against measurements. The blank's layer has as many cations as this one. What HSE06 adds to the blank is taken from a blank with eight.", "check_against_measurements": "At this dose the method failed its check. With La, Al and Y, mean shifts from the blank were 0.37 V off, where predicting no shift gives 0.29, though the three came out in the measured order. From the stack with no layer, which wasn't the check's zero, they were 0.20 V off. The measured values were interpolated or scaled from other doses, and the other elements and quantities are unchecked at this one. No measured shift was compared for W.", "limits": "There is no silicon channel, gate metal or fixed charge, and the layer was put at the interface by hand. The potentials have no explicit long-range electrostatics. PET-MAD's energies favour large dipoles more than r²SCAN's do, so it probably exaggerates differences between layers. The slab's free faces can set its gap. The melt's height is fixed by an assumed volume for each oxide, which the added thickness mostly repeats.", "zero_of_the_shifts": "The blank only adds HfO₂ to HfO₂, which should shift nothing, yet its vacuum step lies 0.41 ± 0.05 V from that of the stack with no layer, for an unknown cause. So the zero of these shifts is unsure by about that much, and those from the blank were mostly more negative than the measured ones. This layer's mean shift is negative from the blank and positive from the stack with no layer, so the calculation doesn't show which way it moves a threshold.", "threshold_shift_of_all_cells_V": {"mean": -0.392, "standard_error": 0.086, "cells": 108, "mean_from_the_stack_with_no_layer": 0.01}, "r2SCAN": {"vacuum_step_hafnia_less_silica_eV": -2.289, "slab_gap_eV": 2.682, "highest_filled_state_shares": {"O": 0.94, "Si": 0.0, "Hf": 0.04, "W": 0.02}, "lowest_empty_state_shares": {"O": 0.39, "Si": 0.0, "Hf": 0.05, "W": 0.56}, "threshold_shift_V": 2.196, "largest_force_left_eV_per_angstrom": 0.077, "dopants": {"W": {"effective_coordination_number": 4.58, "oxygen_bond_angstrom": 1.837, "share_of_its_oxygens_on_Si": 0.08, "share_of_its_oxygens_on_Hf": 0.59}}, "strongest_Bragg_peak_of_the_outermost": {"Hf": 1.0, "Si": 0.62}, "fewest_bonds_to_cut_to_part_the_films": 4, "Si_O_Si_bridges": 46, "oxygens_on_one_Si": 4, "O_O_bonds": 0}, "HSE06_on_that_structure": {"vacuum_step_hafnia_less_silica_eV": -2.447, "slab_gap_eV": 3.689}, "structure_from_the_learned_potentials": {"cell_angstrom": [10.5, 10.5, 33.0], "elements": "O O O O Si O O Si O O O Si O O Si O O Si O O O O O O O O O O Si O Si O Si O O Si O Si O O O O Si O Si O O Si O O Si Si Si O O Si O O O O O Si Si O Si Si O Si Si Si O O O O O O O O O O O Hf Hf O Hf Hf O O O O O O O O O O O O O Hf O Hf O Hf O O O Hf O O O O Hf O O O O O Hf O Hf O Hf Hf Hf Hf Hf Hf Hf Hf O O O Hf Hf O O Hf O O O Hf O Hf O O W O W O O O O O O O O O O W W W O O O W O O O O O O W W O W W W O O O O O O O O O O O O W O", "tags": "101111010100111100110011010010011000100010010101010101110000000101001001112111112221212111222121222222121211122211112212112111112122122222221112111111111111111111111111111111111111111111111111", "positions_angstrom": [[1.208, 1.897, 10.018], [8.316, 8.392, 5.519], [3.993, 7.663, 13.874], [0.843, 0.17, 11.982], [1.185, 1.725, 11.646], [8.829, 4.63, 12.442], [6.318, 6.711, 5.34], [3.899, 1.024, 12.161], [1.421, 1.264, 5.594], [6.505, 0.571, 10.287], [6.534, 1.057, 6.019], [5.37, 5.598, 6.032], [5.018, 8.874, 10.183], [4.414, 5.053, 9.57], [9.044, 7.616, 10.877], [0.028, 2.687, 12.194], [9.181, 1.003, 5.66], [1.27, 0.757, 8.891], [8.203, 7.195, 12.19], [7.956, 2.219, 11.772], [0.269, 9.429, 5.795], [5.67, 9.144, 5.827], [5.396, 1.599, 12.465], [3.194, 7.368, 9.204], [2.613, 5.385, 7.635], [6.628, 5.408, 11.197], [7.86, 4.992, 8.196], [8.038, 2.604, 7.377], [5.319, 4.541, 10.796], [3.978, 0.631, 5.795], [2.709, 4.539, 6.251], [9.29, 6.289, 9.991], [3.743, 7.977, 10.606], [3.137, 3.019, 6.548], [5.168, 0.045, 8.092], [8.206, 8.943, 8.419], [1.122, 9.799, 9.554], [0.126, 0.5, 6.178], [1.202, 4.577, 5.658], [2.591, 0.856, 7.964], [2.65, 2.066, 12.255], [9.595, 8.329, 7.84], [6.825, 8.054, 6.101], [2.156, 5.638, 13.317], [2.78, 1.459, 6.463], [3.921, 0.623, 10.551], [8.992, 4.563, 5.857], [7.622, 5.708, 12.458], [10.44, 6.802, 5.866], [5.863, 3.082, 10.369], [10.389, 5.257, 6.339], [1.079, 9.33, 11.104], [3.793, 6.082, 8.476], [10.444, 8.24, 11.352], [9.341, 3.674, 10.023], [6.475, 1.871, 11.257], [3.939, 5.173, 5.363], [8.042, 10.459, 7.853], [7.034, 8.044, 7.73], [0.086, 0.824, 7.79], [4.993, 6.322, 7.432], [9.786, 8.22, 6.225], [7.77, 4.099, 6.846], [8.24, 8.745, 10.008], [9.235, 4.966, 9.066], [5.14, 10.415, 9.707], [6.305, 4.276, 6.188], [5.329, 0.082, 6.469], [9.16, 3.302, 11.603], [7.97, 1.132, 6.742], [10.423, 5.112, 7.974], [2.526, 8.678, 11.369], [1.838, 3.482, 23.651], [9.795, 3.713, 24.033], [5.693, 7.09, 27.606], [4.448, 7.086, 23.989], [5.285, 5.728, 17.242], [5.07, 4.394, 21.619], [4.665, 0.13, 24.142], [3.141, 3.465, 19.874], [8.456, 1.838, 25.844], [1.736, 8.835, 27.232], [4.322, 0.087, 26.133], [5.937, 9.204, 20.066], [9.569, 3.588, 26.133], [5.636, 5.502, 23.103], [5.734, 5.333, 25.65], [3.739, 0.41, 19.79], [1.023, 6.978, 18.599], [7.594, 5.046, 22.8], [8.135, 7.084, 27.658], [2.883, 0.086, 27.657], [3.207, 5.337, 25.844], [1.797, 7.331, 23.483], [0.442, 7.088, 27.604], [2.548, 5.415, 22.198], [5.693, 3.586, 27.608], [0.485, 8.834, 25.647], [2.884, 3.586, 27.66], [1.735, 5.336, 27.232], [8.134, 0.086, 27.656], [6.988, 8.835, 27.233], [8.261, 6.037, 16.523], [1.736, 1.834, 27.232], [10.06, 8.264, 21.718], [0.484, 5.337, 25.646], [2.034, 1.906, 21.703], [1.915, 1.428, 19.77], [6.96, 7.508, 23.125], [3.206, 1.837, 25.844], [8.458, 8.835, 25.843], [8.455, 5.337, 25.842], [3.327, 3.506, 22.086], [9.929, 2.06, 22.093], [3.617, 6.238, 19.095], [9.78, 0.101, 24.028], [8.134, 3.588, 27.66], [5.734, 1.828, 25.65], [2.376, 6.57, 17.233], [0.483, 1.827, 25.648], [0.272, 8.481, 19.815], [4.639, 3.527, 23.909], [6.986, 1.834, 27.234], [5.508, 8.864, 23.494], [0.905, 5.309, 23.555], [8.636, 6.778, 22.306], [0.374, 8.96, 23.555], [6.481, 2.368, 17.354], [4.321, 3.587, 26.136], [5.69, 1.726, 23.541], [2.884, 7.086, 27.658], [5.734, 8.834, 25.65], [9.763, 7.039, 24.001], [9.572, 0.087, 26.131], [6.986, 5.336, 27.234], [3.206, 8.836, 25.843], [0.443, 3.588, 27.602], [4.321, 7.088, 26.133], [5.694, 0.087, 27.606], [0.442, 0.086, 27.604], [3.0, 8.112, 16.281], [0.839, 1.599, 23.488], [10.027, 5.166, 22.051], [9.572, 7.087, 26.131], [4.563, 2.059, 16.681], [10.39, 4.394, 17.496], [6.618, 9.426, 15.825], [8.732, 9.784, 19.842], [8.823, 3.456, 22.411], [9.302, 7.882, 18.343], [7.739, 7.182, 20.436], [7.673, 9.588, 14.501], [3.888, 9.056, 22.285], [8.419, 2.584, 18.056], [6.33, 7.473, 15.573], [6.322, 1.327, 19.478], [1.87, 1.928, 17.773], [9.199, 5.499, 19.195], [6.959, 0.559, 16.685], [3.82, 5.871, 13.193], [2.816, 1.847, 16.246], [7.555, 8.599, 19.346], [4.762, 6.758, 21.587], [6.901, 5.572, 13.88], [4.438, 4.406, 12.18], [5.346, 0.436, 20.599], [3.595, 10.316, 13.194], [6.3, 10.482, 22.267], [4.97, 9.782, 15.346], [0.331, 2.792, 19.705], [4.686, 1.81, 21.773], [6.777, 3.877, 16.085], [9.478, 3.653, 18.981], [4.067, 4.566, 18.708], [2.079, 7.87, 20.75], [6.219, 5.652, 15.709], [9.753, 6.238, 17.428], [3.056, 9.096, 14.576], [0.577, 6.486, 16.202], [2.993, 4.501, 17.27], [1.49, 8.711, 14.058], [8.43, 3.571, 20.604], [7.485, 2.48, 23.118], [6.957, 8.628, 17.648], [2.27, 2.94, 15.06], [0.972, 10.239, 19.555], [2.505, 0.194, 15.64], [1.716, 10.347, 23.337], [4.248, 6.802, 11.574], [4.538, 5.322, 14.845], [3.144, 7.386, 22.076], [5.67, 3.723, 18.713]]}, "structure_after_r2SCAN": {"cell_angstrom": [10.5, 10.5, 33.0], "elements": "O O O O Si O O Si O O O Si O O Si O O Si O O O O O O O O O O Si O Si O Si O O Si O Si O O O O Si O Si O O Si O O Si Si Si O O Si O O O O O Si Si O Si Si O Si Si Si O O O O O O O O O O O Hf Hf O Hf Hf O O O O O O O O O O O O O Hf O Hf O Hf O O O Hf O O O O Hf O O O O O Hf O Hf O Hf Hf Hf Hf Hf Hf Hf Hf O O O Hf Hf O O Hf O O O Hf O Hf O O W O W O O O O O O O O O O W W W O O O W O O O O O O W W O W W W O O O O O O O O O O O O W O", "tags": "101111010100111100110011010010011000100010010101010101110000000101001001112111112221212111222121222222121211122211112212112111112122122222221112111111111111111111111111111111111111111111111111", "positions_angstrom": [[1.186, 1.908, 10.01], [8.316, 8.392, 5.519], [3.926, 7.808, 13.967], [0.857, 0.205, 11.981], [1.171, 1.765, 11.635], [8.792, 4.654, 12.491], [6.318, 6.711, 5.34], [3.895, 1.125, 12.114], [1.421, 1.264, 5.594], [6.503, 0.642, 10.279], [6.534, 1.057, 6.019], [5.37, 5.598, 6.032], [5.018, 8.944, 10.207], [4.402, 5.105, 9.628], [9.069, 7.636, 10.864], [0.022, 2.724, 12.209], [9.181, 1.003, 5.66], [1.27, 0.757, 8.891], [8.25, 7.25, 12.201], [7.954, 2.25, 11.806], [0.269, 9.429, 5.795], [5.67, 9.144, 5.827], [5.387, 1.677, 12.456], [3.225, 7.379, 9.227], [2.613, 5.385, 7.635], [6.628, 5.489, 11.238], [7.86, 4.992, 8.196], [8.038, 2.604, 7.377], [5.323, 4.614, 10.847], [3.978, 0.631, 5.795], [2.709, 4.539, 6.251], [9.293, 6.297, 9.993], [3.759, 8.025, 10.616], [3.137, 3.019, 6.548], [5.168, 0.045, 8.092], [8.206, 8.943, 8.419], [1.143, 9.804, 9.558], [0.126, 0.5, 6.178], [1.202, 4.577, 5.658], [2.591, 0.856, 7.964], [2.636, 2.148, 12.23], [9.595, 8.329, 7.84], [6.825, 8.054, 6.101], [2.191, 5.751, 13.31], [2.78, 1.459, 6.463], [3.922, 0.707, 10.518], [8.992, 4.563, 5.857], [7.635, 5.788, 12.484], [10.44, 6.802, 5.866], [5.877, 3.166, 10.403], [10.389, 5.257, 6.339], [1.092, 9.357, 11.109], [3.793, 6.082, 8.476], [10.465, 8.259, 11.351], [9.326, 3.697, 10.054], [6.48, 1.931, 11.259], [3.939, 5.173, 5.363], [8.042, 10.459, 7.853], [7.034, 8.044, 7.73], [0.086, 0.824, 7.79], [4.993, 6.322, 7.432], [9.786, 8.22, 6.225], [7.77, 4.099, 6.846], [8.248, 8.761, 10.011], [9.235, 4.966, 9.066], [5.144, 10.47, 9.7], [6.305, 4.276, 6.188], [5.329, 0.082, 6.469], [9.147, 3.341, 11.632], [7.97, 1.132, 6.742], [10.423, 5.112, 7.974], [2.533, 8.7, 11.393], [1.86, 4.068, 23.749], [9.807, 4.319, 24.135], [5.714, 7.694, 27.714], [4.459, 7.687, 24.086], [5.35, 6.053, 17.31], [5.099, 4.944, 21.714], [4.68, 0.735, 24.252], [3.153, 4.018, 19.966], [8.476, 2.442, 25.952], [1.756, 9.439, 27.341], [4.343, 0.69, 26.242], [5.966, 9.717, 20.217], [9.59, 4.192, 26.241], [5.64, 6.076, 23.193], [5.754, 5.937, 25.758], [3.773, 0.932, 19.908], [1.034, 7.533, 18.75], [7.595, 5.633, 22.901], [8.156, 7.688, 27.767], [2.904, 0.69, 27.765], [3.227, 5.941, 25.953], [1.807, 7.926, 23.59], [0.463, 7.692, 27.713], [2.555, 6.0, 22.303], [5.714, 4.19, 27.716], [0.506, 9.438, 25.756], [2.904, 4.19, 27.769], [1.756, 5.94, 27.341], [8.155, 0.689, 27.765], [7.008, 9.439, 27.342], [8.307, 6.471, 16.553], [1.756, 2.438, 27.341], [10.049, 8.844, 21.827], [0.504, 5.941, 25.755], [2.06, 2.46, 21.804], [1.955, 1.952, 19.859], [6.965, 8.108, 23.221], [3.227, 2.441, 25.952], [8.478, 9.439, 25.952], [8.476, 5.941, 25.951], [3.33, 4.086, 22.151], [9.961, 2.658, 22.195], [3.724, 6.753, 19.165], [9.802, 0.694, 24.129], [8.155, 4.192, 27.768], [5.754, 2.432, 25.759], [2.394, 7.103, 17.408], [0.504, 2.431, 25.757], [0.23, 9.044, 19.906], [4.66, 4.13, 24.012], [7.007, 2.438, 27.343], [5.526, 9.469, 23.61], [0.921, 5.888, 23.658], [8.648, 7.364, 22.439], [0.385, 9.554, 23.657], [6.496, 2.73, 17.458], [4.341, 4.191, 26.245], [5.711, 2.333, 23.643], [2.904, 7.69, 27.766], [5.755, 9.438, 25.758], [9.772, 7.637, 24.118], [9.593, 0.691, 26.24], [7.007, 5.94, 27.343], [3.227, 9.44, 25.952], [0.464, 4.192, 27.711], [4.342, 7.692, 26.242], [5.714, 0.691, 27.714], [0.463, 0.69, 27.713], [3.138, 8.565, 16.425], [0.866, 2.188, 23.586], [10.042, 5.761, 22.15], [9.592, 7.691, 26.24], [4.63, 2.525, 16.619], [10.381, 4.862, 17.547], [6.651, 9.71, 15.982], [8.71, 10.249, 19.87], [8.844, 4.05, 22.488], [9.278, 8.395, 18.377], [7.76, 7.665, 20.548], [7.958, 9.848, 14.904], [3.936, 9.647, 22.352], [8.438, 3.004, 18.193], [6.331, 7.759, 15.581], [6.363, 1.803, 19.619], [2.022, 2.3, 17.843], [9.19, 5.997, 19.225], [6.856, 0.823, 16.938], [3.852, 6.002, 13.248], [2.888, 2.203, 16.26], [7.513, 9.044, 19.438], [4.75, 7.308, 21.682], [6.914, 5.773, 13.922], [4.46, 4.512, 12.256], [5.359, 0.961, 20.748], [3.586, 10.416, 13.137], [6.346, 11.062, 22.411], [5.14, 10.084, 15.172], [0.375, 3.314, 19.76], [4.712, 2.373, 21.879], [6.891, 4.218, 16.186], [9.507, 4.139, 19.024], [4.116, 5.064, 18.758], [2.077, 8.458, 20.876], [6.246, 5.94, 15.742], [9.751, 6.75, 17.5], [3.126, 9.335, 14.619], [0.628, 6.985, 16.335], [2.962, 5.034, 17.386], [1.511, 8.992, 14.252], [8.461, 4.133, 20.693], [7.511, 3.067, 23.21], [6.793, 8.826, 17.79], [2.27, 3.315, 15.131], [0.967, 10.786, 19.702], [2.662, 0.559, 15.598], [1.738, 10.926, 23.452], [4.31, 6.926, 11.657], [4.582, 5.499, 14.928], [3.156, 7.975, 22.191], [5.637, 4.066, 18.768]]}, "notes_on_the_results": {"note": "This is one small cell. Its step scatters from cell to cell by 0.6 to 1.2 V, depending on the layer, so only the mean of many is a prediction. A state's shares are as the DFT code divides it among the atoms, and another division would give other shares. In 25 of the 108 cells in the mean, cutting 3 bonds or fewer would part the two films. The other 83 have a mean shift of −0.36 ± 0.10 V."}, "run_times": ["melt and quench of 2 cells with the learned potential PET-MAD, 64 runs (192 atoms): 2,823 to 6,207 s each on 4 vCPUs (AMD EPYC, Intel Xeon).", "r²SCAN relaxation, 128 runs (192 atoms): 179 to 1,510 s each on 16 vCPUs (AMD EPYC, Intel Xeon).", "HSE06 single point, 4 runs (192 atoms): 663 to 1,367 s each on 16 vCPUs (AMD EPYC, Intel Xeon)."]}